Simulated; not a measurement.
{"formula": "VNi9Sn2", "space_group": "P4/mmm", "property": "Bader charges", "method": {"name": "r²SCAN, with Bader's analysis of the density", "program": "our DFT code", "known_error": "In our tests on over 100 crystals, our DFT code's and VASP's mean charges of an element differed by 0.01 e in the median, and by about 0.3 e at most, in perchlorates, where our DFT code's match a calculation with all the electrons."}, "notes": ["Sites are numbered by element in the order of the structure's list, and are given only where an element's atoms differ by 0.05 e or more.", "A Bader charge is not an oxidation state: in a salt it's usually smaller, and in an alloy it also counts how the atoms share the space.", "Our own script averages the atoms' charges, and gives any maximum of the density on a bond between two like atoms of a non-metal or metalloid to those atoms.", "Electrons between the atoms, as in an electride, count as an atom's unless the density has a maximum there.", "The values leave out spin–orbit coupling."], "structure": {"cell": {"a": 3.643, "c": 10.827}, "sites": [["V", "1a", 0, 0, 0], ["Ni", "1c", 0.5, 0.5, 0], ["Ni", "2e", 0, 0.5, 0.5], ["Ni", "2h", 0.5, 0.5, 0.3267], ["Ni", "4i", 0, 0.5, 0.1516], ["Sn", "2g", 0, 0, 0.3285]], "relaxed_in": "r²SCAN", "starting_structure": "a calculated one, made by putting other elements into a structure from the Materials Project or the Crystallography Open Database and relaxing it with the learned potential PET-OMat"}, "values": {"mean_charges_e": {"V": 1.16, "Ni": -0.25, "Sn": 0.55}, "charges_of_unlike_sites_e": {"Ni1": -0.31, "Ni2": -0.18, "Ni3": -0.21, "Ni4": -0.29}, "mean_basin_volumes_Å3": {"V": 9.2, "Ni": 11.7, "Sn": 14.8}}, "ground_state": {"method": "r²SCAN", "program": "our DFT code", "energy_above_hull_meV_per_atom": 6, "magnetic_order": "none"}, "run_times": {"this_property": ["Our DFT code, r²SCAN single point with Bader charges (12 atoms, 588 k-points): 62 s on 4 vCPUs (AMD EPYC)."]}}